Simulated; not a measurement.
{"formula": "Cu2MgSe2", "space_group": "R-3m", "property": "Seebeck coefficient against doping and temperature", "of": {"carriers": "electrons"}, "method": {"name": "Boltzmann equation at a constant relaxation time, on HSE06's bands with spin–orbit coupling, as our own script fitted them to its levels and r²SCAN's", "program": "Our DFT code and BoltzTraP2 26.3.1", "known_error": "In our tests on 16 doped crystals with gaps under 1 eV in r²SCAN, it missed 66 measured coefficients by 20 μV/K in the median, and nine in ten by under 70."}, "notes": ["BoltzTraP2 interpolated the bands from 210 k-points that symmetry leaves distinct, and misses further points near the edges by about 1 meV.", "Each mass is that of one parabolic band with as many electrons and the same conductivity or Seebeck coefficient.", "The values without an axis are for grains of all orientations side by side.", "While one sign of carrier conducts, the coefficient depends on how the relaxation time changes with energy, and not on its length. The second set of values has scattering in proportion to the density of states, which in doped crystals missed measurements by more, nearly always falling short, and sometimes had the wrong sign.", "The highest power factor is sought among the dopings of 10¹⁷ to 10²¹ per cm³ that give the coefficient the carriers' own sign, and leave the Fermi level within 0.5 eV of the gap.", "Doping only moves the Fermi level in the static crystal's bands, which is crude at 10²¹ per cm³. Phonon drag and polarons are left out, and whether the crystal can be so doped or so heated isn't calculated.", "The remaining notes are on the crystal's structure and ground state.", "r²SCAN puts Cu's and Ag's filled d levels too high, so such a compound's gap is typically 0.6 to 1.1 eV too narrow, and can close."], "caution": "Some of these results are doubtful; see the notes after them.", "values": {"net_doping_per_cm3": [1e+18, 1e+19, 1e+20, 1e+21], "seebeck_coefficient_microvolt_per_K": {"300 K": [-221, -75, null, null], "600 K": [-310, -136, null, null], "900 K": [-366, -182, -63, null]}, "seebeck_coefficient_with_scattering_by_density_of_states_microvolt_per_K": {"300 K": [-171, -43, null, null], "600 K": [-254, -88, null, null], "900 K": [-306, -125, -18, null]}, "seebeck_coefficient_by_axis_microvolt_per_K": {"a": {"300 K": [-220, -75, null, null], "600 K": [-309, -135, null, null], "900 K": [-365, -182, -62, null]}, "c": {"300 K": [-222, -76, null, null], "600 K": [-312, -138, null, null], "900 K": [-369, -185, -65, null]}}, "conductivity_over_relaxation_time_1e18_per_ohm_m_s": {"300 K": [0.23, 2.1, null, null], "600 K": [0.21, 2.0, null, null], "900 K": [0.2, 1.9, 14, null]}, "conductivity_over_relaxation_time_by_axis_1e18_per_ohm_m_s": {"a": {"300 K": [0.24, 2.1, null, null], "600 K": [0.22, 2.0, null, null], "900 K": [0.2, 1.9, 14, null]}, "c": {"300 K": [0.21, 2.0, null, null], "600 K": [0.2, 1.9, null, null], "900 K": [0.19, 1.8, 14, null]}}, "undoped_seebeck_coefficient_microvolt_per_K": {"900 K": -510}, "undoped_seebeck_coefficient_with_scattering_by_density_of_states_microvolt_per_K": {"900 K": -696}, "undoped_seebeck_coefficient_by_axis_microvolt_per_K": {"a": {"900 K": -530}, "c": {"900 K": -467}}, "undoped_conductivity_over_relaxation_time_1e18_per_ohm_m_s": {"900 K": 0.0022}, "undoped_conductivity_over_relaxation_time_by_axis_1e18_per_ohm_m_s": {"a": {"900 K": 0.0023}, "c": {"900 K": 0.0022}}, "undoped_carriers_of_each_sign_per_cm3": {"900 K": 9700000000000000.0}, "fermi_level_above_the_conduction_band_bottom_eV": {"300 K": [0.01, 0.13, null, null], "600 K": [-0.05, 0.11, null, null], "900 K": [-0.13, 0.08, 0.49, null]}, "conductivity_mass_in_electron_masses": {"300 K": [0.12, 0.14, null, null], "600 K": [0.13, 0.14, null, null], "900 K": [0.14, 0.15, 0.2, null]}, "seebeck_mass_in_electron_masses": {"300 K": [0.11, 0.12, null, null], "600 K": [0.12, 0.12, null, null], "900 K": [0.12, 0.13, 0.15, null]}, "highest_power_factor_over_relaxation_time_1e10_W_per_m_K2_s": {"300 K": 1.3, "600 K": 3.7, "900 K": 6.6}, "doping_at_that_power_factor_per_cm3": {"300 K": 3e+18, "600 K": 1e+19, "900 K": 2e+19}, "seebeck_coefficient_at_that_power_factor_microvolt_per_K": {"300 K": -133, "600 K": -136, "900 K": -134}, "gap_of_these_bands_eV": 1.27}, "structure": {"cell": {"a": 3.939, "c": 20.081}, "sites": [["Cu", "6c", 0, 0, 0.135], ["Mg", "3a", 0, 0, 0], ["Se", "6c", 0, 0, 0.2557]], "relaxed_in": "r²SCAN", "starting_structure": "a calculated one from the Alexandria database"}, "ground_state": {"method": "r²SCAN", "program": "our DFT code", "energy_above_hull_meV_per_atom": 71, "magnetic_order": "none"}, "repeats": [{"of": "Boltzmann transport at a constant relaxation time", "report": ["Where the record gives no value, any figure that this repeat has for it isn't a value either.", "VASP repeated HSE06, without spin–orbit coupling and on a coarser k-mesh, at 63 of the fit's k-points, chiefly those near the carriers' band edges. Its levels near the edges there differ from our DFT code's by up to 40 meV, and the fit was made again with those differences added. What the finer mesh and the coupling do to the bands is still our DFT code's, and is unchecked. The interpolation, the sums and what is assumed of the scattering are the same for both codes.", "The bands then have a gap of 1.23 eV.", "At the same dopings, the Seebeck coefficients in μV/K are −219, −74, none and none at 300 K; −308, −135, none and none at 600 K; −365, −181, −62 and none at 900 K.", "Undoped, the coefficient is −494 at 900 K.", "The doped conductivities over the relaxation time, in 10¹⁸/(Ω m s), are 0.23, 2.1, none and none at 300 K; 0.22, 2.0, none and none at 600 K; 0.2, 1.9, 14 and none at 900 K."], "run_times": {"this_calculation": ["Our DFT code, HSE06 single point with band energies, 11 runs (5 atoms, 32 k-points): from 4 s to 17 s (both of those: bands at 6 k-points) on 16 vCPUs, summing to 87 s.", "BoltzTraP2, band interpolation and Boltzmann transport (5 atoms, 6 bands, 210 irreducible k-points): 11 s on 4 vCPUs (AMD EPYC).", "BoltzTraP2, band interpolation and search for valleys (5 atoms, 6 bands, 210 irreducible k-points): 10 s on 4 vCPUs (AMD EPYC)."]}}], "notes_on_the_results": {"notes": ["The bands are r²SCAN's, corrected by a fit to HSE06's own levels at 74 k-points. Near the edges the fit misses a point that is left out of it by about 9 meV, on average.", "The bands have a gap of 1.27 eV, against a gap of 0.67 eV in r²SCAN with spin–orbit coupling.", "Within 0.3 eV of their bottom, the conduction bands have minima at Γ (one valley).", "The undoped values hang on the gap, and the coefficient above all on the assumption that electrons and holes have the same relaxation time. At 900 K they hold only for a perfect crystal, since a real one's defects can outnumber so few carriers. At 300 and 600 K the gap is too wide for the sums to give them.", "A null Seebeck coefficient at one doping is where the Fermi level would lie over 0.5 eV beyond the gap, which wasn't calculated."]}, "run_times": {"this_property": ["Our DFT code, r²SCAN+SOC single point with band energies, 3 runs (5 atoms, 242 k-points): from 9 s (bands at 54 k-points) to 15 s (bands at 118 k-points) on 16 vCPUs (Intel Xeon), summing to 34 s.", "Our DFT code, r²SCAN+SOC single point with band energies, 3 runs (5 atoms, 242 k-points): from 18 s (bands at 16 k-points) to 23 s (bands at 11 k-points) on 4 vCPUs (Intel Xeon), summing to 62 s.", "Our DFT code, HSE06+SOC single point with band energies, 3 runs (5 atoms, 49 k-points, light settings): from 29 s (bands at 26 k-points) to 75 s (bands at 20 k-points) on 16 vCPUs, summing to 2.5 min.", "BoltzTraP2, band interpolation and Boltzmann transport (5 atoms, 6 bands, 210 irreducible k-points): 11 s on 4 vCPUs (AMD EPYC).", "BoltzTraP2, band interpolation and search for valleys (5 atoms, 6 bands, 210 irreducible k-points): 10 s on 4 vCPUs (AMD EPYC)."]}}